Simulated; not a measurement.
{"formula": "SrCaNBr", "space_group": "R3m", "property": "refractive index and optical absorption", "method": {"name": "r²SCAN by independent particles, moved to HSE06's gap, without excitons, local fields, phonons or spin–orbit coupling", "program": "dft", "known_error": "In our tests on 54 crystals with direct gaps over 1.2 eV, it missed the refractive index measured below the gap by 3% on average, while Abbe numbers were about a quarter too high, and absorption near the edge was often only half the measured."}, "notes": ["The onsets share the error of HSE06's gap. In our tests on 150 semiconductors to which it gave 1 to 4 eV, HSE06 missed the measured gap by 0.3 eV on average, and was up to about 1 eV too narrow in ionic ones.", "Coordinates of k are in the reciprocal axes of the conventional cell.", "The remaining notes are on the crystal's structure and ground state.", "The gap in r²SCAN is typically 20 to 30% too narrow, by our tests."], "values": {"refractive_index_at_long_wavelengths": 2.1, "electronic_permittivity": 4.41, "refractive_index_at_589_nm": 2.2, "refractive_index_at_589_nm_by_polarisation": {"across c": 2.19, "along c": 2.22}, "birefringence_at_long_wavelengths": 0.025, "birefringence_at_589_nm": 0.026, "abbe_number": 14, "onset_of_direct_absorption_at_1_per_μm_eV": 3.26, "onset_above_band_gap_eV": 0.03, "onset_of_direct_absorption_at_10_per_μm_eV": 3.76, "direct_absorption_at_589_nm_per_μm": 0, "efficiency_of_an_ideal_solar_cell_0.5_μm_thick_by_direct_absorption_percent": 2.5}, "structure": {"cell": {"a": 3.813, "c": 21.323}, "sites": [["Sr", "3a", 0, 0, 0], ["Ca", "3a", 0, 0, 0.4529], ["N", "3a", 0, 0, 0.7305], ["Br", "3a", 0, 0, 0.2221]], "relaxed_in": "r²SCAN", "starting_structure": "a calculated one from the Open Quantum Materials Database"}, "ground_state": {"method": "r²SCAN", "program": "dft", "energy_above_hull_meV_per_atom": 16, "magnetic_order": "none"}, "notes_on_the_results": {"notes": ["Every transition is moved up by 0.71 eV, which makes the least direct gap 3.23 eV, as in HSE06. That is also its band gap.", "The transition across r²SCAN's least direct gap, at the zone-boundary point k = (0, 0.5, 1), is weak: its Kane energy 2|p|²/m is 0.31 eV, as a mean over polarisations (0.46 across c and 0.00 along c). No transition at that point up to 3.0 eV higher has a mean Kane energy of 1 eV.", "The polarisations' onsets lie close together: their spread, from where one reaches 1 per μm to where all do, is 0.04 eV.", "Up to 10 eV, the mean ε₂, smoothed by 0.1 eV, has peaks of 5.1 at 5.0 eV, 4.0 at 6.9 eV and 6.1 at 9.2 eV."]}, "run_times": {"this_property": ["HSE06 single point with band energies (4 atoms, 108 k-points, bands at 3 k-points): 9 s on 16 vCPUs (Intel Xeon).", "r²SCAN single point with independent-particle optics (4 atoms, 242 k-points, 121-point k-mesh for the optics, 44 bands, k·p interpolation between the k-points): 20 s on 4 vCPUs (Intel Xeon).", "r²SCAN single point with independent-particle optics (4 atoms, 242 k-points, 1 k-point for the optics, 19 empty bands): 9 s on 4 vCPUs (Intel Xeon).", "Together these used 4.3 vCPU-minutes."]}}